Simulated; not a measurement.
{"formula": "Pd5Pt5Al2", "space_group": "C2/m", "property": "electric field gradients and quadrupole couplings", "method": {"name": "r²SCAN", "program": "our DFT code", "known_error": "These runs use's own PAW data, which differ from the ground state's."}, "notes": ["The gradients are for atoms at rest. Vzz is the tensor's principal value of largest size. A coupling is the size of eQVzz/h, for the isotope's tabulated quadrupole moment Q (Stone, IAEA, INDC(NDS)-0833, 2021). A site's number counts its element's sites in the structure's order.", "Spin–orbit coupling is left out, which can move the gradients at and beside Pt. In our tests it moved some heavy elements' by next to nothing, and Bi's in Bi₂Se₃ by over half."], "caution": "Some of these results are doubtful; see the notes after them.", "values": {"sites": {"Pd1": {"Vzz_1e21_V_per_m2": -2.92, "asymmetry": 0.39, "isotope": "105Pd", "quadrupole_coupling_size_MHz": 46.6, "highest_NQR_line_MHz": 13.6}, "Pd2": {"Vzz_1e21_V_per_m2": 2.48, "asymmetry": 0.77, "isotope": "105Pd", "quadrupole_coupling_size_MHz": 39.5, "highest_NQR_line_MHz": 10.9}, "Pd3": {"Vzz_1e21_V_per_m2": 3.48, "asymmetry": 0.61, "isotope": "105Pd", "quadrupole_coupling_size_MHz": 55.6, "highest_NQR_line_MHz": 15.7}, "Pt1": {"Vzz_1e21_V_per_m2": 10.0, "asymmetry": 0.77, "Vzz_axis": "along b"}, "Pt2": {"Vzz_1e21_V_per_m2": -3.23, "asymmetry": 0.14, "Vzz_axis": "at 46° to its shortest bond (to Pd)"}, "Pt3": {"Vzz_1e21_V_per_m2": 9.08, "asymmetry": 0.81, "Vzz_axis": "at 53° to its shortest bond (to Al)"}, "Al": {"Vzz_1e21_V_per_m2": -0.96, "asymmetry": 0.97, "isotope": "27Al", "quadrupole_coupling_size_MHz": 3.42, "highest_NQR_line_MHz": 0.909}}}, "structure": {"cell": {"a": 11.896, "b": 3.914, "c": 8.596, "beta": 117.62}, "sites": [["Pd", "2a", 0, 0, 0], ["Pd", "4i", 0.0816, 0, 0.7467], ["Pd", "4i", 0.2521, 0, 0.2624], ["Pt", "2d", 0, 0.5, 0.5], ["Pt", "4i", 0.3348, 0, 0.0005], ["Pt", "4i", 0.4003, 0, 0.7245], ["Al", "4i", 0.1566, 0, 0.4997]], "relaxed_in": "r²SCAN", "starting_structure": "a calculated one from the Alexandria database"}, "ground_state": {"method": "r²SCAN", "program": "our DFT code", "energy_above_hull_meV_per_atom": 27, "magnetic_order": "none"}, "notes_on_the_results": {"notes": ["At Pt2, a coarser mesh of k-points changes the gradient by 6%.", "By Löwdin's projections in our DFT code, Pt1's d orbitals hold 9.01 electrons, and dxy + dx²−y² − (dxz + dyz)/2 − dz² is +0.01, with z along the axis of Vzz; Pt2's d orbitals hold 9.03 electrons, and dxy + dx²−y² − (dxz + dyz)/2 − dz² is −0.06, with z along the axis of Vzz; Pt3's d orbitals hold 9.04 electrons, and dxy + dx²−y² − (dxz + dyz)/2 − dz² is +0.01, with z along the axis of Vzz. These counts move charge from anions to cations, so they compare only between sites with like neighbours, and to about 0.03 electron. A positive imbalance makes Vzz more positive, but uneven p orbitals, which aren't counted, often outweigh it.", "The gradient at Pd1, Pd2, Pd3, Pt1, Pt2 and Pt3 is what is left of large parts that cancel. In our repeats of gradients over 0.3 × 10²¹ V/m² that passed our other checks, our DFT code's and VASP's sizes differed by over a quarter at 3 of 36 sites of Pd.", "At Pd1, Pd2, Pd3 and Al, a coarser mesh of k-points may change the gradient by up to a quarter, or by 0.04 × 10²¹ V/m² where it is small.", "We haven't compared a gradient at Pt1, Pt2 and Pt3 with measurement, so the known error doesn't cover it.", "Where the asymmetry is near 1, Vzz's sign and axis say little."]}, "run_times": {"this_property": ["Our DFT code, r²SCAN single point with electric field gradients (12 atoms, 1,152 k-points): 32 s on 16 vCPUs (Intel Xeon).", "Our DFT code, r²SCAN single point with electric field gradients on a coarser k-mesh as a check (12 atoms, 525 k-points): 31 s on 4 vCPUs (Intel Xeon).", "Our DFT code, r²SCAN single point (12 atoms, 525 k-points): 21 s on 16 vCPUs (AMD EPYC).", "Together these used 16 vCPU-minutes."]}}